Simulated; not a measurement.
{"material": "amorphous Si₀.₆Zr₀.₄O₂ on Si", "family": "amorphous insulators on silicon, germanium and other cubic channels", "design": {"channel": "Si", "host": "Si", "guest": "Zr", "share": 0.4, "nitrogen": 0}, "what": "one cell of amorphous Si₀.₆Zr₀.₄O₂", "formula": "Zr14O70Si21", "method": "Quenched from the melt with the learned potential PET-MAD, which also gave the vibrations, and relaxed with its cell in r²SCAN (our DFT code). The gap with vibrations is from one snapshot, so its difference from the gap at rest is noisy. A gap is at Γ. It passes over one filled level for every 20 anions, and up to as many empty ones that are spread over fewer than ten atoms. The optical permittivity is from r²SCAN in VASP.", "check_against_measurements": {"summary": "This method failed its check, against internal photoemission from one group on 12 channels and photoemission from seven groups on silicon. Between channels, a change in the insulator's conduction edge over the channel's valence edge was 0.68 eV off (root mean square), where 0.5 was allowed and predicting no change gives 0.70. A change of insulator was 0.69 eV off for electrons, against 0.64, and 0.87 for holes, against 0.92. Without silica, both were about twice as far off as predicting no change. Against internal photoemission, the conduction edges of insulators other than silica lay 0.5 eV too low on silicon, on average, and 0.5 eV too high on germanium. Barriers for holes were 0.7 eV too high on average, and Al₂O₃'s and HfO₂'s on silicon 0.9 to 2.3 eV too high. Nine of the alloy channels weren't compared, SiGe among them. The channel's gap, which the barrier for electrons subtracts, is unchecked, as are the density, the permittivity and the bonds.", "properties": {}}, "caveats": ["By our own rule, a cell is partly crystallised if its cations' strongest Bragg peak is over half a perfect crystal's. Glassy ones have 0.15 to 0.4 of it, and some lie between.", "The hybrid's gaps of these glasses can miss those of real films by about 2 eV either way. Silica's is 9.9 eV against a measured 8.9 (Afanas'ev and Stesmans, 2000)."], "quench_ps": 13.8, "partly_crystallised": false, "density_g_cm3": 2.947, "optical_permittivity_zz": 2.684, "gap_ev": {"r2scan": 5.387, "hse06": 6.549, "dielectric_dependent_pbe0": 8.479, "dielectric_dependent_pbe0_with_vibrations": 8.011}, "cations": {"Si": {"anions_around": 4.0, "median_bond_angstrom": 1.621}, "Zr": {"anions_around": 5.286, "median_bond_angstrom": 2.045}}, "largest_force_left_ev_angstrom": 0.024, "structure_from_learned_potential": {"lattice_angstrom": [[11.889, 0.0, 0.0], [0.0, 11.889, 0.0], [0.0, 0.0, 11.889]], "sites_fractional": [["Si", 0.9911, 0.0808, 0.4843], ["O", 0.8579, 0.5207, 0.2964], ["Si", 0.2621, 0.7102, 0.0211], ["Zr", 0.6878, 0.2928, 0.806], ["Si", 0.9885, 0.4608, 0.8213], ["O", 0.1177, 0.943, 0.0232], ["O", 0.5198, 0.5415, 0.1916], ["Zr", 0.5063, 0.8993, 0.5524], ["Zr", 0.0324, 0.8287, 0.1288], ["O", 0.1141, 0.0775, 0.4251], ["Zr", 0.0997, 0.6776, 0.8285], ["O", 0.3496, 0.4654, 0.8643], ["O", 0.3086, 0.2306, 0.4296], ["O", 0.3221, 0.8288, 0.0552], ["O", 0.8548, 0.864, 0.4006], ["O", 0.068, 0.5826, 0.4712], ["O", 0.7387, 0.5491, 0.0501], ["Si", 0.2337, 0.4062, 0.9013], ["O", 0.9358, 0.3979, 0.9276], ["O", 0.139, 0.6721, 0.6694], ["O", 0.5622, 0.491, 0.6019], ["Si", 0.8788, 0.8309, 0.8855], ["O", 0.626, 0.7567, 0.1473], ["Si", 0.8932, 0.8589, 0.5328], ["Si", 0.3169, 0.2978, 0.5477], ["O", 0.7722, 0.7776, 0.8212], ["Zr", 0.2991, 0.7772, 0.4003], ["O", 0.0077, 0.8264, 0.8267], ["O", 0.7484, 0.0662, 0.027], ["O", 0.9616, 0.9502, 0.2172], ["O", 0.4926, 0.453, 0.4008], ["O", 0.1237, 0.4993, 0.2095], ["O", 0.5646, 0.005, 0.1471], ["O", 0.5136, 0.0537, 0.6211], ["Si", 0.2422, 0.4866, 0.1476], ["O", 0.9741, 0.9655, 0.5569], ["O", 0.3178, 0.6163, 0.4004], ["Zr", 0.61, 0.3466, 0.5058], ["Si", 0.4632, 0.4428, 0.2658], ["O", 0.4093, 0.8364, 0.2561], ["O", 0.1433, 0.0894, 0.7829], ["O", 0.7858, 0.8638, 0.615], ["Si", 0.2326, 0.1864, 0.7559], ["Si", 0.6163, 0.2592, 0.2867], ["O", 0.6959, 0.3216, 0.9706], ["Si", 0.7117, 0.7826, 0.6961], ["O", 0.8686, 0.9688, 0.8672], ["O", 0.1282, 0.4812, 0.8464], ["Si", 0.8392, 0.3876, 0.31], ["O", 0.5204, 0.3257, 0.2196], ["O", 0.8605, 0.335, 0.1869], ["O", 0.2234, 0.2805, 0.8547], ["O", 0.9612, 0.1247, 0.9664], ["Zr", 0.2698, 0.0776, 0.3739], ["Zr", 0.5775, 0.8726, 0.2509], ["O", 0.963, 0.3987, 0.7044], ["O", 0.6865, 0.1832, 0.202], ["O", 0.8999, 0.8049, 0.0154], ["O", 0.2224, 0.2462, 0.6334], ["O", 0.2956, 0.6077, 0.1035], ["Zr", 0.8818, 0.3258, 0.5771], ["O", 0.9964, 0.7119, 0.2413], ["O", 0.4471, 0.2661, 0.5979], ["O", 0.3544, 0.1268, 0.7542], ["Zr", 0.0159, 0.5719, 0.3133], ["Si", 0.3953, 0.5932, 0.8383], ["O", 0.7581, 0.4613, 0.5411], ["O", 0.1568, 0.7874, 0.4823], ["O", 0.967, 0.184, 0.5673], ["O", 0.7062, 0.3539, 0.3426], ["O", 0.5868, 0.8309, 0.6868], ["Si", 0.3033, 0.8887, 0.1797], ["O", 0.1262, 0.7147, 0.0078], ["Si", 0.0824, 0.6941, 0.5469], ["Si", 0.8364, 0.0911, 0.9266], ["O", 0.9578, 0.5942, 0.8215], ["Si", 0.8681, 0.9671, 0.3111], ["O", 0.7472, 0.9754, 0.2406], ["Si", 0.6871, 0.0609, 0.1465], ["O", 0.1964, 0.8249, 0.2362], ["O", 0.9178, 0.3473, 0.4127], ["O", 0.7939, 0.1672, 0.8257], ["Zr", 0.0533, 0.0044, 0.8922], ["O", 0.2239, 0.4084, 0.0363], ["O", 0.3488, 0.9565, 0.4538], ["Zr", 0.5925, 0.6185, 0.0664], ["O", 0.4189, 0.7528, 0.5254], ["O", 0.5956, 0.8862, 0.4159], ["O", 0.7199, 0.2682, 0.6161], ["O", 0.2882, 0.6772, 0.8866], ["O", 0.4989, 0.6204, 0.9222], ["O", 0.2971, 0.021, 0.2122], ["O", 0.5716, 0.2119, 0.4044], ["Si", 0.6915, 0.5229, 0.6455], ["O", 0.7143, 0.4569, 0.7617], ["O", 0.5466, 0.2166, 0.7835], ["Si", 0.4694, 0.1593, 0.6894], ["O", 0.9558, 0.7434, 0.5633], ["O", 0.8941, 0.0792, 0.3845], ["O", 0.3318, 0.4317, 0.2328], ["Zr", 0.8149, 0.4048, 0.0415], ["O", 0.7138, 0.6546, 0.6495], ["O", 0.31, 0.4316, 0.5517], ["Zr", 0.408, 0.5673, 0.538], ["O", 0.4, 0.6098, 0.7062]]}, "structure_after_r2scan": {"lattice_angstrom": [[12.057, -0.101, -0.237], [-0.101, 12.155, -0.014], [-0.237, -0.014, 11.491]], "sites_fractional": [["Si", 0.9877, 0.0861, 0.4849], ["O", 0.8546, 0.4978, 0.24], ["Si", 0.2574, 0.707, 0.0223], ["Zr", 0.7051, 0.2925, 0.8109], ["Si", 0.9828, 0.4652, 0.8251], ["O", 0.1192, 0.9329, 0.0309], ["O", 0.52, 0.5538, 0.1834], ["Zr", 0.499, 0.8978, 0.5524], ["Zr", 0.0327, 0.8196, 0.1383], ["O", 0.1096, 0.0732, 0.4322], ["Zr", 0.0881, 0.6814, 0.8283], ["O", 0.3383, 0.4682, 0.8626], ["O", 0.3151, 0.2108, 0.4297], ["O", 0.3181, 0.8254, 0.0492], ["O", 0.8476, 0.8708, 0.402], ["O", 0.0497, 0.5871, 0.4776], ["O", 0.7307, 0.5566, 0.036], ["Si", 0.2244, 0.411, 0.9018], ["O", 0.9341, 0.4098, 0.9383], ["O", 0.1392, 0.6812, 0.6712], ["O", 0.5627, 0.4866, 0.6128], ["Si", 0.8779, 0.8373, 0.8879], ["O", 0.6294, 0.7611, 0.1527], ["Si", 0.8904, 0.8675, 0.5382], ["Si", 0.3271, 0.2839, 0.5479], ["O", 0.768, 0.7818, 0.8285], ["Zr", 0.298, 0.7669, 0.395], ["O", 0.0015, 0.8286, 0.8263], ["O", 0.7543, 0.0747, 0.0233], ["O", 0.9617, 0.9391, 0.222], ["O", 0.5072, 0.4634, 0.3962], ["O", 0.1325, 0.4955, 0.2255], ["O", 0.5659, 0.9965, 0.1265], ["O", 0.4891, 0.044, 0.636], ["Si", 0.2447, 0.4891, 0.1557], ["O", 0.9625, 0.9791, 0.5669], ["O", 0.3043, 0.6076, 0.4011], ["Zr", 0.6083, 0.3498, 0.5095], ["Si", 0.4749, 0.4515, 0.2567], ["O", 0.4083, 0.8367, 0.254], ["O", 0.1578, 0.086, 0.7927], ["O", 0.7855, 0.8599, 0.6192], ["Si", 0.2396, 0.1883, 0.7675], ["Si", 0.6152, 0.2629, 0.2807], ["O", 0.7041, 0.3277, 0.9771], ["Si", 0.709, 0.7809, 0.6971], ["O", 0.872, 0.9725, 0.8699], ["O", 0.1203, 0.4862, 0.8473], ["Si", 0.8419, 0.3736, 0.2949], ["O", 0.5375, 0.3441, 0.2056], ["O", 0.8559, 0.3032, 0.1796], ["O", 0.2103, 0.2873, 0.8558], ["O", 0.9758, 0.1163, 0.9793], ["Zr", 0.2618, 0.0638, 0.3781], ["Zr", 0.5742, 0.8778, 0.247], ["O", 0.9575, 0.3959, 0.7079], ["O", 0.6681, 0.1756, 0.1993], ["O", 0.9011, 0.8043, 0.0203], ["O", 0.234, 0.2356, 0.6349], ["O", 0.2911, 0.6106, 0.1121], ["Zr", 0.8808, 0.3336, 0.5697], ["O", 0.9995, 0.6944, 0.244], ["O", 0.4547, 0.2584, 0.6076], ["O", 0.3665, 0.1497, 0.7871], ["Zr", 0.0094, 0.5529, 0.3134], ["Si", 0.3815, 0.5933, 0.8339], ["O", 0.7535, 0.4662, 0.54], ["O", 0.1576, 0.7829, 0.4736], ["O", 0.9655, 0.1969, 0.5559], ["O", 0.7183, 0.3405, 0.3464], ["O", 0.5867, 0.8282, 0.6862], ["Si", 0.3014, 0.8871, 0.1754], ["O", 0.1227, 0.7117, 0.0102], ["Si", 0.0788, 0.7016, 0.5444], ["Si", 0.8501, 0.0946, 0.9314], ["O", 0.9508, 0.5942, 0.8133], ["Si", 0.8655, 0.9675, 0.3071], ["O", 0.7462, 0.9777, 0.2333], ["Si", 0.6836, 0.0603, 0.1369], ["O", 0.1991, 0.8205, 0.2346], ["O", 0.9298, 0.3791, 0.4047], ["O", 0.8192, 0.1786, 0.8298], ["Zr", 0.06, 0.002, 0.8971], ["O", 0.2177, 0.4141, 0.0408], ["O", 0.3398, 0.9429, 0.4577], ["Zr", 0.5944, 0.6293, 0.0582], ["O", 0.4313, 0.744, 0.51], ["O", 0.5906, 0.9068, 0.4174], ["O", 0.7267, 0.272, 0.6111], ["O", 0.2781, 0.6726, 0.8846], ["O", 0.4891, 0.6256, 0.915], ["O", 0.2936, 0.0153, 0.2108], ["O", 0.5589, 0.2267, 0.3984], ["Si", 0.6929, 0.5235, 0.6509], ["O", 0.7256, 0.4562, 0.7672], ["O", 0.5742, 0.1993, 0.7879], ["Si", 0.4733, 0.1556, 0.7056], ["O", 0.9612, 0.7598, 0.5653], ["O", 0.8941, 0.0813, 0.3765], ["O", 0.3433, 0.4334, 0.2318], ["Zr", 0.817, 0.4199, 0.0534], ["O", 0.7106, 0.654, 0.6535], ["O", 0.3256, 0.4146, 0.5385], ["Zr", 0.4086, 0.5597, 0.5312], ["O", 0.3851, 0.6075, 0.6969]]}, "run_times": ["r²SCAN and HSE06 on the channel's crystal in our DFT code (8 atoms): 26 s on 16 vCPUs (Intel Xeon).", "melt, quench and vibrations of the glass with PET-MAD, 6 runs (105 atoms): 914 to 1,838 s each on 4 vCPUs (AMD EPYC, Intel Xeon).", "r²SCAN relaxation of the glass in our DFT code, 6 runs (105 atoms): 167 to 313 s each on 16 vCPUs (AMD EPYC).", "levels of the glass in our DFT code, once with HSE06 and twice with dielectric-dependent PBE0, 6 runs (105 atoms): 193 to 270 s each on 16 vCPUs (AMD EPYC).", "melt and quench of the insulator on the channel with PET-MAD, 10 runs (224 atoms): 1,053 to 1,274 s each on 16 vCPUs (AMD EPYC).", "r²SCAN relaxation of the stack in our DFT code, 10 runs (224 atoms): 107 to 397 s each on 16 vCPUs (AMD EPYC, Intel Xeon)."]}